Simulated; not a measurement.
{"formula": "MgZn7Se8", "space_group": "F-43m", "property": "point defect", "of": {"defect": "Li on Zn's site", "site": ["Zn", "4b", 0.5, 0.5, 0.5]}, "method": {"name": "r²SCAN supercell at one k-point, searched from several starting structures in PBEsol, corrected for its size, and set against HSE06's band edges, with the energies of the states that are stable or nearly so from a larger supercell of 128 atoms", "program": "VASP 6.6.1, with our DFT code for the band edges and the permittivity, and pydefect 0.10.1 for the correction", "known_error": "Twenty-four acceptors' levels were 0.26 eV from measured ones on average, and mostly too deep; formation energies were 0.5 eV off for Schottky and Frenkel pairs, nearly all in halides, and a like calculation of neutral oxygen vacancies was 0.8 eV off; those tests had no larger supercell, with which 21 acceptors' error fell from 0.22 to 0.16 eV."}, "notes": ["Only the nearest neighbours are listed, so longer bonds may be left out. An element's sites are numbered in the order in which the structure lists them. HSE06 often makes so wide a gap too narrow, by a few tenths of an eV or, in the widest, by over 2 eV, so levels may lie further from one edge or both than is given, and one just inside the true gap may be missed. The edges' error also passes into the formation energies of charged states, and of those with a shallow or localised carrier.", "The remaining notes are on the crystal's structure and ground state.", "The gap in r²SCAN is typically 20 to 30% too narrow, by our tests."], "values": {"host_band_gap_eV": 2.49, "stable_charges": [0, -1], "transition_levels": [{"charges": "0/-1", "above_valence_band_eV": 0.13, "below_conduction_band_eV": 2.36, "kind": "shallow acceptor"}], "formation_energy_with_fermi_level_at_valence_band_top_eV": {"+1": 1.23, "0": 1.13, "-1": 1.26}, "formation_energy_with_fermi_level_in_mid_gap_eV": 0.01, "growth_for_these_energies": {"favours_the_defect": "most", "chemical_potentials_from_elements_at_0_K_eV": {"Li": -2.13, "Zn": -1.67}, "in_equilibrium_with": ["the phases into which the crystal would decompose, in its place", "solid ZnSe from the Materials Project", "solid Li₂Se from the Materials Project", "solid MgSe₂ from the Materials Project"]}}, "structure": {"cell": {"a": 11.402}, "sites": [["Mg", "4a", 0, 0, 0], ["Zn", "4b", 0.5, 0.5, 0.5], ["Zn", "24g", 0, 0.25, 0.25], ["Se", "16e", 0.128, 0.128, 0.128], ["Se", "16e", 0.6251, 0.6251, 0.6251]], "relaxed_in": "r²SCAN", "starting_structure": "an ordered model of a disordered alloy, made by putting other elements into a structure from the Materials Project or the Crystallography Open Database and relaxing it with the learned potential PET-OMat"}, "ground_state": {"method": "r²SCAN", "program": "our DFT code", "energy_above_hull_meV_per_atom": 9, "magnetic_order": "none"}, "notes_on_the_results": {"notes": ["Charges from +1 to −1 were calculated, in a supercell of 64 atoms whose images lie 11.4 Å apart. There, at one mean-value k-point, away from Γ, VASP relaxed 17 defect structures with PBEsol, and then, with r²SCAN, the best at each charge that the defect held. A relaxation stops, often at its first step in the second functional, once it is predicted to gain under 4 meV more in the first or 8 meV in the second, and that gain is counted. One that runs out of steps may have up to 50 meV left. The size correction (after Kumagai and Oba) uses a static permittivity of 9.1. Each of two sites of Zn had its own search through the charges. The numbers here are for the site Zn1, on which the defect costs least in r²SCAN, to within 0.05 eV, at a charge of −1.", "Aligned by the mean electrostatic potential, HSE06's valence-band top lies 0.33 eV below r²SCAN's, and its conduction-band bottom 0.20 eV above r²SCAN's, whose gap is 1.95 eV with the supercell's settings. Unless it is said below, a deep level stays put while those edges move, so its depth changes by that edge's shift.", "With r²SCAN, VASP also relaxed the states that are stable or nearly so in a larger supercell, of 128 atoms whose images lie 16.1 Å apart, and corrected them likewise. That changed their energies by +0.04 eV at +1 and +0.01 eV at −1. The results include those changes, while the structures and any other state's energy are the first cell's. Counting from the valence-band top, the first cell alone gave (0/−1) shallow, about 0.13 eV from the valence-band top by a hydrogen-like model.", "The level (0/−1) is shallow: no deeper state of its hole was found by a search that began in PBEsol, and a hydrogen-like model with a calculated band mass of 0.8 free-electron masses binds it by roughly 0.13 eV. No positive state was found to be stable in the gap (though +1 misses by only 0.10 eV).", "At a charge of −1, it has 4 Se at 2.50 Å, where Zn had 4 Se at 2.47 Å.", "At a charge of +1 it or the atoms near it can rearrange, but the best such structure that was found misses being stable by 0.10 eV where it comes nearest: it has 4 Se at 2.39 to 2.54 Å, where Zn had 4 Se at 2.47 Å, and lies 0.5 Å off the site, and 2 Se atoms have moved 0.8 Å off their sites.", "These energies put the crystal 9 meV per atom above its competing phases of other formulas, which is within the functional's error, so it is taken as level with them, which narrows the chemical potentials' range or fixes them.", "The levels on the other site are only for information, and are from r²SCAN's energies in the first supercell, counted from HSE06's valence-band top. On Zn2 it costs 0.04 eV more in mid-gap, and has (0/−1) shallow, about 0.13 eV from the valence-band top by a hydrogen-like model.", "With the Fermi level less than 1.23 eV below the conduction-band bottom its energy is below zero, so it would form until it had pushed the Fermi level back."]}, "run_times": {"this_property": ["Our DFT code, r²SCAN single point (16 atoms, 3×3×3 k-mesh): 11 s on 4 vCPUs (AMD EPYC).", "Our DFT code, HSE06 single point with band energies (16 atoms, 3×3×3 k-mesh, bands at 1 k-point): 47 s on 16 vCPUs (AMD EPYC).", "Our DFT code, r²SCAN single point with band energies (16 atoms, 4×4×4 k-mesh, bands at 4 k-points): 15 s on 4 vCPUs (AMD EPYC).", "Our DFT code, r²SCAN DFPT Γ-point phonons, permittivity and Born charges with their ground state (16 atoms, 4×4×4 k-mesh, further k-points of its own for the field's response): 81 s on 16 vCPUs (AMD EPYC).", "pydefect, finite-size charge corrections, 17 runs: 2 to 3 s each on 4 vCPUs (AMD EPYC), summing to 46 s.", "Its runs, timed or not, include those on the perfect crystal, and any on an element, but not those behind its hull of competing phases."]}}